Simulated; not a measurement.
{"material": "amorphous Ta₅₈Pb₄₂ oxide", "family": "optical oxide films and glasses", "design": {"base": "Ta", "second": "Pb", "second_percent": 42, "third": null, "third_percent": 0, "fourth": null, "fourth_percent": 0}, "nominal_atomic_percent": {"O": 65.16, "Pb": 14.63, "Ta": 20.21}, "method": "One cell of this glass, which learned potentials quenched from the melt and DFT then relaxed. One cell's values scatter about the glass's. Springs kept the hot anions from pairing. So fast a quench leaves more disorder than a real glass has, and the composition may really crystallise or unmix. VASP then calculated the cells in r²SCAN+rVV10 at one k-point, without spin. A learned potential proposes how the ions follow a strain or a field, and directions in which it slides are pinned. That can leave one cell's modulus a fifth too high. The moduli are Voigt's averages, an upper bound. Neighbours are counted within 1.32 times the cation's usual distance to its three nearest anions, and their means are over the cations. The mean bond length averages each kind of bond's median. The formation energy is from the elements' crystals and molecules, with no correction. The electrons' responses are plain r²SCAN's. The spectrum is of independent electrons on a finer mesh, with the empty bands raised by HSE06's shift. Tauc's line is fitted where α is 30,000 to 200,000 per cm, and no gap is given where it ends well below the cells' lowest transitions. The index is at 633 nm, from ε∞ in a finite field, with that spectrum's dispersion.", "check_against_measurements": {"summary": "Against measurements on dense films and bulk glasses of oxides and oxynitrides, this method's mean error, and its root-mean-square error in a change, were: density 1% low and 5% (45 cases); Young's modulus 18% low and 21% (29 cases); index 1% high and 3% (34 cases); dielectric constant κ 3% low and 37% (76 cases); Tauc gap 13% low and 23% (31 cases, and 1 with no value). Over amorphous materials of all sorts, they were 1% high and 2% for 50 bond lengths, and 1% high and 13% for 53 coordination numbers. No formation energy or thermal conductivity was compared.", "properties": {"density": {"bar": "met", "least_change_taken_as_resolved": "12%"}, "Young's modulus": {"bar": "missed, with an error in a change of 21% (23% among films), against a bar of 11% and 64% for predicting no change", "least_change_taken_as_resolved": "26%"}, "refractive index": {"bar": "missed, with an error in a change of 4.1% among films, against a bar of 3.5% and 19% for predicting no change", "least_change_taken_as_resolved": "7%"}, "dielectric constant κ": {"bar": "missed, with an error in a change of 37% (45% among films), against a bar of 15% and 90% for predicting no change", "least_change_taken_as_resolved": "57%"}, "Tauc gap": {"bar": "missed, with an error in a change of 23%, against a bar of 9% and 39% for predicting no change", "least_change_taken_as_resolved": "26%"}, "mean bond length": {"bar": "missed, with an error in a change of 2.7% among films, against a bar of 2% and 22% for predicting no change", "least_change_taken_as_resolved": "4%"}, "mean coordination number": {"bar": "missed, with an error in a change of 13% (15% among films), against a bar of 10% and 69% for predicting no change", "least_change_taken_as_resolved": "17%"}}}, "atoms_in_the_cell": {"O": 64, "Pb": 14, "Ta": 20}, "density_g_per_cm3": 7.886, "youngs_modulus_gpa": 50.204, "mean_coordination": 5.441, "mean_bond_length_angstrom": 2.168, "formation_energy_ev_per_atom": -2.57, "static_dielectric_constant": 19.688, "refractive_index": 2.159, "tauc_gap_ev": 4.174, "bulk_modulus_gpa": 40.873, "shear_modulus_gpa": 19.379, "electronic_dielectric_constant": 4.436, "hse06_gap_between_levels_at_gamma_ev": 4.081, "failures": [], "structure_from_the_learned_potential": {"cubic_cell_side_angstrom": 11.862, "positions_angstrom": {"O": [[11.59, 5.186, 7.674], [7.572, 2.693, 9.381], [1.132, 7.388, 9.469], [1.5, 4.998, 2.91], [8.224, 7.324, 1.38], [4.874, 10.867, 10.915], [4.745, 9.022, 9.026], [11.265, 5.038, 1.027], [9.682, 7.548, 8.477], [6.394, 11.273, 8.203], [2.131, 9.754, 10.775], [5.549, 9.244, 3.393], [11.84, 6.899, 3.253], [3.493, 1.615, 5.122], [3.354, 6.199, 4.566], [2.774, 1.71, 10.876], [2.756, 7.431, 1.925], [9.807, 11.775, 0.513], [11.255, 9.671, 9.644], [7.936, 8.556, 3.886], [5.998, 7.94, 6.002], [10.803, 2.571, 7.244], [4.344, 4.211, 6.453], [6.088, 0.842, 1.04], [7.914, 10.31, 6.123], [9.573, 5.761, 3.306], [3.312, 6.924, 7.898], [1.591, 5.14, 11.454], [7.542, 10.165, 1.498], [10.0, 3.261, 10.287], [11.026, 5.891, 10.274], [1.929, 9.581, 8.204], [10.593, 3.148, 2.864], [8.505, 1.938, 11.77], [11.628, 10.46, 6.34], [1.212, 0.395, 8.624], [8.532, 0.971, 7.465], [7.895, 5.561, 10.156], [3.95, 1.816, 8.588], [2.124, 2.797, 7.299], [5.533, 8.24, 0.738], [8.309, 1.192, 2.415], [11.635, 4.607, 4.934], [5.631, 11.07, 5.378], [8.514, 4.665, 0.743], [7.758, 1.105, 4.848], [7.413, 11.39, 10.819], [6.354, 6.484, 2.758], [7.549, 8.905, 9.685], [2.448, 10.798, 5.789], [7.277, 3.937, 3.152], [1.641, 8.388, 4.693], [0.337, 0.059, 11.202], [9.424, 6.053, 6.066], [9.227, 3.278, 5.16], [3.33, 7.483, 10.964], [11.702, 2.504, 0.229], [8.936, 4.172, 7.786], [0.83, 3.292, 9.692], [0.259, 7.772, 6.937], [10.649, 0.758, 4.371], [5.819, 1.7, 6.666], [6.088, 3.694, 11.533], [10.159, 0.82, 9.515]], "Pb": [[2.243, 5.324, 6.6], [5.319, 1.497, 10.621], [3.843, 9.813, 0.636], [0.354, 0.918, 6.02], [8.989, 7.405, 10.989], [10.139, 7.746, 4.697], [1.042, 7.345, 11.783], [1.605, 1.245, 0.799], [4.391, 6.199, 0.597], [5.562, 5.837, 4.981], [9.316, 10.07, 8.37], [3.744, 11.44, 4.198], [6.188, 1.966, 3.08], [7.796, 6.179, 7.898]], "Ta": [[9.317, 2.387, 8.498], [10.324, 1.359, 11.305], [1.955, 6.871, 3.489], [11.817, 4.375, 11.12], [6.608, 9.347, 5.052], [11.449, 4.908, 2.922], [7.804, 3.805, 10.964], [6.861, 8.487, 2.104], [10.308, 4.373, 6.281], [1.27, 9.433, 6.323], [8.0, 5.452, 2.336], [9.417, 1.94, 3.812], [3.05, 8.181, 9.171], [0.866, 10.709, 9.82], [7.798, 0.071, 0.727], [4.047, 2.412, 6.699], [2.053, 2.019, 9.092], [11.454, 6.851, 8.463], [6.162, 10.195, 9.665], [7.088, 0.3, 6.403]]}}, "structure_relaxed_by_dft": {"cubic_cell_side_angstrom": 11.668, "positions_angstrom": {"O": [[11.518, 5.198, 7.524], [7.372, 2.535, 9.162], [0.99, 7.384, 9.333], [1.627, 4.89, 3.009], [8.219, 7.126, 1.168], [4.771, 10.624, 10.412], [4.725, 8.592, 8.707], [11.163, 5.02, 1.155], [9.419, 7.576, 8.581], [6.629, 10.702, 8.008], [2.191, 9.542, 10.61], [5.448, 9.047, 3.288], [0.123, 6.749, 3.467], [3.728, 1.747, 4.942], [3.647, 6.211, 4.401], [2.734, 1.647, 10.743], [2.8, 7.334, 1.84], [9.762, 11.404, 0.606], [11.134, 9.68, 9.361], [7.694, 8.083, 3.914], [5.865, 7.804, 6.074], [10.623, 2.535, 7.082], [4.498, 4.217, 6.279], [5.83, 0.154, 0.981], [7.839, 10.263, 5.677], [9.5, 5.749, 3.288], [3.049, 6.568, 7.732], [1.508, 5.012, 11.216], [7.764, 9.777, 1.689], [9.696, 3.103, 10.202], [10.711, 5.808, 10.123], [2.017, 9.445, 7.983], [10.26, 3.167, 2.907], [8.266, 1.505, 11.435], [11.393, 10.552, 6.256], [1.458, 0.431, 8.467], [8.39, 0.942, 7.213], [7.059, 5.215, 10.152], [3.882, 2.625, 8.677], [2.092, 2.718, 7.041], [5.483, 8.215, 0.675], [7.916, 1.15, 2.32], [11.452, 4.305, 4.973], [5.388, 10.801, 5.377], [8.634, 4.392, 0.6], [7.118, 1.407, 4.78], [7.478, 10.565, 10.752], [6.339, 6.191, 2.478], [7.153, 8.124, 9.78], [2.287, 10.889, 5.589], [7.403, 3.75, 2.955], [1.797, 8.322, 4.701], [0.391, 0.082, 11.035], [9.426, 6.227, 6.067], [8.792, 3.476, 5.204], [3.263, 7.156, 10.672], [11.41, 2.436, 0.315], [8.898, 4.209, 7.883], [0.622, 3.213, 9.544], [0.046, 7.918, 6.822], [9.943, 0.914, 4.463], [5.493, 1.336, 7.111], [6.086, 3.108, 0.094], [10.044, 0.735, 9.28]], "Pb": [[1.998, 5.103, 6.321], [5.316, 1.361, 10.043], [4.01, 9.983, 0.7], [0.212, 1.195, 5.618], [9.075, 8.39, 10.927], [10.024, 7.829, 4.596], [1.085, 7.25, 0.014], [1.588, 1.292, 0.892], [4.479, 6.077, 0.481], [5.763, 5.681, 4.971], [9.501, 10.284, 7.693], [3.698, 11.397, 4.04], [5.779, 2.218, 2.247], [7.38, 6.385, 8.228]], "Ta": [[9.177, 2.317, 8.342], [10.183, 1.169, 11.138], [2.149, 6.775, 3.477], [11.473, 4.346, 11.023], [6.422, 9.131, 4.975], [11.349, 4.822, 3.049], [7.626, 3.599, 10.798], [6.802, 8.172, 2.08], [10.004, 4.46, 6.271], [1.26, 9.447, 6.193], [8.096, 5.322, 2.123], [8.827, 2.163, 3.766], [2.985, 7.899, 8.953], [1.013, 10.583, 9.635], [7.699, 11.498, 0.797], [4.037, 2.496, 6.616], [2.028, 2.155, 9.02], [11.152, 6.856, 8.333], [6.13, 9.713, 9.47], [6.846, 0.296, 6.231]]}}, "run_times": ["melt and quench on the learned potential PET-MAD-S 1.6, 6 runs (98 to 100 atoms): 4,216 to 4,861 s each on 4 vCPUs (Intel Xeon).", "r²SCAN+rVV10 relaxation in VASP, 6 runs (98 to 100 atoms): 735 to 2,978 s each on 16 vCPUs (AMD EPYC, Intel Xeon).", "r²SCAN response to a field in VASP, 4 runs (98 to 100 atoms): 1,549 to 3,032 s each on 16 vCPUs (AMD EPYC, Intel Xeon).", "r²SCAN response to a field in VASP (again, by damped steps, as the Born charges had missed their sum rule), 3 runs (98 to 100 atoms): 2,818 to 3,633 s each on 16 vCPUs (AMD EPYC, Intel Xeon).", "r²SCAN+rVV10 force constants in VASP, 4 runs (98 to 100 atoms): 520 to 1,569 s each on 16 vCPUs (AMD EPYC, Intel Xeon).", "r²SCAN+rVV10 elastic constants in VASP, 6 runs (98 to 100 atoms): 946 to 1,973 s each on 16 vCPUs (AMD EPYC, Intel Xeon).", "HSE06 levels in VASP, 4 runs (98 to 100 atoms): 266 to 353 s each on 16 vCPUs (AMD EPYC, Intel Xeon).", "r²SCAN optical spectrum in VASP, 4 runs (98 to 100 atoms): 667 to 1,226 s each on 16 vCPUs (AMD EPYC, Intel Xeon).", "r²SCAN response to a field in VASP (again, by damped steps, as the Born charges had missed their sum rule), with no result: 3,045 s on 16 vCPUs (Intel Xeon)."]}